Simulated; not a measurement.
{"formula": "SrCu2Sb2", "space_group": "P4/nmm", "property": "Bader charges", "method": {"name": "r²SCAN, with Bader's analysis of the density", "program": "our DFT code", "known_error": "In our tests on over 100 crystals, our DFT code's and VASP's mean charges of an element differed by 0.01 e in the median, and by about 0.3 e at most, in perchlorates, where our DFT code's match a calculation with all the electrons."}, "notes": ["Sites are numbered by element in the order of the structure's list, and are given only where an element's atoms differ by 0.05 e or more.", "A Bader charge is not an oxidation state: in a salt it's usually smaller, and in an alloy it also counts how the atoms share the space.", "Our own script averages the atoms' charges, and gives any maximum of the density on a bond between two like atoms of a non-metal or metalloid to those atoms.", "Electrons between the atoms, as in an electride, count as an atom's unless the density has a maximum there.", "The values leave out spin–orbit coupling."], "caution": "The crystal's structure or ground state is in some doubt; see the notes after the results.", "values": {"mean_charges_e": {"Sr": 1.42, "Cu": -0.13, "Sb": -0.58}, "charges_of_unlike_sites_e": {"Cu1": -0.07, "Cu2": -0.19, "Sb1": -0.36, "Sb2": -0.8}, "mean_basin_volumes_Å3": {"Sr": 19.5, "Cu": 16.7, "Sb": 29.6}}, "structure": {"origin_choice": 2, "cell": {"a": 4.555, "c": 10.802}, "sites": [["Sr", "2c", 0.25, 0.25, 0.237], ["Cu", "2a", 0.75, 0.25, 0], ["Cu", "2c", 0.25, 0.25, 0.6328], ["Sb", "2b", 0.75, 0.25, 0.5], ["Sb", "2c", 0.25, 0.25, 0.8706]], "relaxed_in": "r²SCAN", "starting_structure": "a calculated one from the Alexandria database"}, "ground_state": {"method": "r²SCAN", "program": "our DFT code", "energy_above_hull_meV_per_atom": 0, "magnetic_order": "none"}, "notes_on_the_results": {"notes": ["The remaining notes are on the crystal's structure and ground state.", "The crystal's relaxation began in space group P2_1/m with 10 atoms in the primitive cell, and ended within 0.03 Å of the higher symmetry of space group P4/nmm.", "Learned potentials relaxed some other structures of this formula and put them higher, and DFT didn't calculate them, so one may still be lower."]}, "run_times": {"this_property": ["Our DFT code, r²SCAN single point with Bader charges (10 atoms, 384 k-points): 16 s on 16 vCPUs (AMD EPYC)."]}}